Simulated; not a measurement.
{"formula": "C5H13ClN2O2", "space_group": "P2_1", "property": "relaxed structure and formation energy", "method": {"name": "r²SCAN+rVV10", "program": "dft", "known_error": "On molecular and organic crystals with hydrogen in our tests, none with a Hubbard U, it put 14 formation energies 0.1 eV per atom below their measured enthalpies, and made volumes 5% too small, on average. Its competing phases and elements may have used any of our builds. Put on one zero, their energies agreed within 0.13 meV per atom in nine of ten, but about one magnetic run in fifty ended in another state."}, "notes": ["A learned potential took the relaxation's first steps, and DFT finished it. No distortion of lower symmetry was looked for, except any that an order of spins or orbitals brings, so the crystal may be unstable against one.", "The hull is built from a list of measured and predicted phases of these elements, in the same method. Most of those were relaxed by a learned potential and then loosely by DFT, which in a few left the potential's cell as it was.", "The formation energy leaves out zero-point energy, which matters with so much hydrogen, and in our tests those of compounds rich in N–H bonds lay 0.06 to 0.19 eV per atom below their measured enthalpies.", "The cohesive energy is relative to free atoms, and not to free molecules.", "An organic compound can lie far above the hull and still keep, since its bonds change only over high barriers.", "The groups are judged by their atoms' distances, and leave out bonds to metals.", "A label such as C1 counts that element's sites, in the structure's order.", "The formation energy is relative to graphite, H₂ molecules, O₂ molecules, N₂ molecules and Cl₂ molecules.", "Our list of phases has no other structure of this formula, so none was compared.", "In a crystal of molecules, the gap in r²SCAN+rVV10 was typically 35 to 45% narrower than by G₀W₀ in our tests."], "structure": {"cell": {"a": 4.952, "b": 7.889, "c": 9.883, "beta": 96.97}, "sites": [["C", "2a", 0.0234, 0, 0.2423], ["C", "2a", 0.076, 0.2134, 0.5022], ["C", "2a", 0.1374, 0.8447, 0.1794], ["C", "2a", 0.1614, 0.274, 0.366], ["C", "2a", 0.2531, 0.1225, 0.287], ["H", "2a", 0.0082, 0.8394, 0.6933], ["H", "2a", 0.0083, 0.6089, 0.1083], ["H", "2a", 0.079, 0.4618, 0.6707], ["H", "2a", 0.13, 0.5608, 0.8311], ["H", "2a", 0.1647, 0.1834, 0.7667], ["H", "2a", 0.2275, 0.2616, 0.9271], ["H", "2a", 0.2244, 0.8749, 0.086], ["H", "2a", 0.2948, 0.7855, 0.2509], ["H", "2a", 0.3367, 0.5063, 0.4347], ["H", "2a", 0.341, 0.1702, 0.198], ["H", "2a", 0.4165, 0.0575, 0.3516], ["H", "2a", 0.4424, 0.8364, 0.5559], ["H", "2a", 0.4446, 0.4299, 0.2941], ["O", "2a", 0.1755, 0.6925, 0.4936], ["O", "2a", 0.2616, 0.1825, 0.5966], ["N", "2a", 0.0785, 0.2153, 0.8544], ["N", "2a", 0.3917, 0.3953, 0.3888], ["Cl", "2a", 0.403, 0.468, 0.0772]], "relaxed_in": "r²SCAN+rVV10", "before_relaxation": {"source": "a measured one from the Crystallography Open Database", "space_group": "P2_1", "cell": {"a": 4.983, "b": 7.964, "c": 9.948, "beta": 96.87}, "sites": [["C", "2a", 0.0234, 0, 0.2411], ["C", "2a", 0.0754, 0.2105, 0.5016], ["C", "2a", 0.1367, 0.8453, 0.1787], ["C", "2a", 0.161, 0.2712, 0.3661], ["C", "2a", 0.2524, 0.1214, 0.2864], ["H", "2a", 0.0083, 0.8372, 0.6908], ["H", "2a", 0.0091, 0.6096, 0.1038], ["H", "2a", 0.0816, 0.4637, 0.6739], ["H", "2a", 0.1296, 0.5612, 0.8289], ["H", "2a", 0.1716, 0.187, 0.7707], ["H", "2a", 0.2263, 0.2637, 0.9302], ["H", "2a", 0.2281, 0.8769, 0.0874], ["H", "2a", 0.2936, 0.7916, 0.2497], ["H", "2a", 0.3329, 0.5011, 0.4381], ["H", "2a", 0.3387, 0.1696, 0.1989], ["H", "2a", 0.4142, 0.0554, 0.349], ["H", "2a", 0.4407, 0.8374, 0.5521], ["H", "2a", 0.4454, 0.4274, 0.2962], ["O", "2a", 0.1738, 0.6879, 0.4952], ["O", "2a", 0.2588, 0.1823, 0.5959], ["N", "2a", 0.079, 0.2175, 0.8561], ["N", "2a", 0.3904, 0.3915, 0.39], ["Cl", "2a", 0.4016, 0.4688, 0.0793]]}}, "values": {"formation_energy_eV_per_atom": -0.476, "energy_above_hull_meV_per_atom": 81, "cohesive_energy_eV_per_atom": 4.19, "band_gap_eV": 5.5, "gap_is_direct": false, "least_direct_gap_eV": 5.54, "density_g_per_cm3": 1.46, "volume_Å3_per_atom": 8.33, "magnetic_order": "none", "covalent_groups_of_non_metals_per_formula_unit": {"C5H13N2O2": 1}, "dimensions_of_bonding": 0, "is_polar": true, "nearest_neighbours_Å": {"H–N": 1.03, "C–H": 1.09, "C–O": 1.25, "H–Cl": 2.15}, "neighbours": {"C1 and C5": "2 H at 1.09 Å (107° apart) and 2 C at 1.51 to 1.53 Å (C–C–C 109 to 113°)", "C2": "2 O at 1.25 and 1.26 Å (126° apart) and 1 C at 1.53 Å", "C3": "2 H at 1.09 Å (108° apart), 1 N at 1.49 Å and 1 C at 1.51 Å (N–C–C 111°)", "C4": "1 H at 1.09 Å, 1 N at 1.48 Å and 2 C at 1.53 Å", "H1, H3, H4, H7, H8, H10 and H11": "1 C at 1.09 Å", "H2 and H6": "1 N at 1.03 Å, facing 1 Cl at 2.30 Å (N–H···Cl 147 to 152°)", "H5, H9 and H12": "1 N at 1.04 Å, facing 1 O at 1.79 to 1.80 Å (N–H···O 163 to 168°)", "H13": "1 N at 1.04 Å, facing 1 Cl at 2.15 Å (N–H···Cl 159°)", "O1 and O2": "1 C at 1.25 to 1.26 Å", "N1 and N2": "3 H at 1.03 to 1.04 Å and 1 C at 1.48 to 1.49 Å", "Cl": "1 H at 2.15 Å"}, "lowest_mixture_of_other_formulas": [{"formula": "NH3·H2O", "space_group": "Pbca", "share_of_atoms": 0.304, "formation_energy_eV_per_atom": -0.675}, {"formula": "NH4Cl", "space_group": "P-43m", "share_of_atoms": 0.261, "formation_energy_eV_per_atom": -0.706, "structure_is_from": "the Materials Project"}, {"formula": "C", "share_of_atoms": 0.196}, {"formula": "H2O", "space_group": "R-3", "share_of_atoms": 0.13, "formation_energy_eV_per_atom": -1.067, "structure_is_from": "the Materials Project"}, {"formula": "CH4", "space_group": "I-43m", "share_of_atoms": 0.109, "formation_energy_eV_per_atom": -0.258, "structure_is_from": "the Materials Project"}], "energy_above_that_mixture_meV_per_atom": 81}, "measured": ["Measured at 100 K: a = 4.983 Å, b = 7.964 Å, c = 9.948 Å and β = 96.87° (Jha et al., Acta Crystallographica B, 2020; COD 2022070). The relaxed volume is 2.2% smaller. In the measured cell, the relaxed fractional coordinates put every atom within 0.06 Å of its measured place.", "Measured: volume 8.52 Å³/atom (100 K, diffraction)."], "notes_on_the_results": {"notes": ["The strongest bonds, judged by their lengths, form separate C₅H₁₃O₂N₂ groups and single Cl atoms, and the shortest contact between those is H–O at 1.79 Å. That joins two of one kind of part, and not parts of different kinds. Between atoms other than H it is O–N at 2.81 Å.", "The relaxed crystal is itself among the listed phases, and the Materials Project or the COD lists a sample in its space group.", "No moments survive from a start with parallel spins.", "The band gap is indirect, from a point near k = (0.4, 0, 0.18) to Γ. The least direct gap lies at a point near k = (0.07, 0, −0.25). Here k is in the reciprocal axes of the conventional cell."]}, "run_times": {"relaxation_and_ground_state": ["The learned potential PET-MAD, first guess at the structure, which DFT may not use (46 atoms): 35 s on 4 vCPUs (AMD EPYC).", "r²SCAN+rVV10 single point (46 atoms, 30 k-points, spin-polarised): 13 s on 16 vCPUs (AMD EPYC).", "r²SCAN+rVV10 relaxation, 2 runs (46 atoms): 16 s (108 k-points, 2 steps) and 25 s (30 k-points, 10 steps) on 16 vCPUs (AMD EPYC).", "r²SCAN+rVV10 single point with band energies, 3 runs (46 atoms, 30 k-points): from 7 s (bands at 12 k-points) to 24 s (bands at 74 k-points) on 16 vCPUs (AMD EPYC), summing to 42 s.", "Together these used 28 vCPU-minutes."]}}